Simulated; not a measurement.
{"formula": "SiP", "space_group": "Cmc2_1", "property": "second-order optical susceptibility", "method": {"name": "r²SCAN perturbation theory to third order, for the electrons at low frequency with the ions held, on the structure from r²SCAN+rVV10", "program": "The DFT code for the response for the crystal's structure, with our own scripts for the figures over directions", "known_error": "In our tests on CdTe, ZnGeP₂, GaAs and ZnO, whose gaps in r²SCAN are under 1.5 eV, the largest entries were 1.2, 1.2, 1.35 and 3.2 times those measured with infrared light (ZnO's by Zu et al., arXiv:2304.14532), and a smaller entry was far rougher."}, "notes": ["The response has local fields but no excitons, and keeps r²SCAN's own gap, which is about 1.5 eV on its k-mesh, though a mesh can miss the band edges.", "d is half of χ⁽²⁾, in Voigt's notation with x, y and z along a, b and c. Symmetry, and Kleinman's at low frequency, gives the entries that aren't listed, and all change sign in the inverted crystal.", "A powder's d is Kurtz and Perry's root mean square over orientations, which ignores phase matching. The largest d is a size, without its sign.", "Miller's ratio is the powder's d over the cube of the mean linear susceptibility.", "A direction in square brackets is a lattice vector's.", "The remaining notes are on the crystal's structure and ground state.", "The gap in r²SCAN+rVV10 is typically 20 to 30% too narrow, by our tests."], "values": {"powder_d_pm_per_V": 3.14, "largest_d_with_pump_and_harmonic_polarised_alike_pm_per_V": 4.01, "light_polarised_for_that_d": "along [011]", "d_pm_per_V": {"d32": -3.47, "d31": -2.92, "d33": 0.03}, "refractive_indices_for_light_polarised": {"along a": 3.113, "along b": 3.003, "along c": 2.574}, "miller_ratio_pm_per_V": 0.008}, "structure": {"cell": {"a": 3.518, "b": 20.508, "c": 13.829}, "sites": [["Si", "4a", 0, 0.0599, 0], ["Si", "4a", 0, 0.1707, 0.0416], ["Si", "4a", 0, 0.202, 0.6129], ["Si", "4a", 0, 0.205, 0.4438], ["Si", "4a", 0, 0.4326, 0.9288], ["Si", "4a", 0, 0.4356, 0.0981], ["P", "4a", 0, 0.0004, 0.6401], ["P", "4a", 0, 0.1138, 0.3521], ["P", "4a", 0, 0.2311, 0.9018], ["P", "4a", 0, 0.3106, 0.6423], ["P", "4a", 0, 0.3444, 0.1897], ["P", "4a", 0, 0.4589, 0.3993]], "relaxed_in": "r²SCAN+rVV10", "starting_structure": "a measured one from the Crystallography Open Database"}, "ground_state": {"method": "r²SCAN+rVV10", "program": "dft", "energy_above_hull_meV_per_atom": 0, "magnetic_order": "none"}, "notes_on_the_results": {"notes": ["The structure was relaxed with older ones."]}, "run_times": {"this_property": ["r²SCAN DFPT Raman tensors and χ⁽²⁾ with their ground state (24 atoms, 20 k-points, further k-points of its own for the field's response): 7.3 min on 16 vCPUs (Intel Xeon)."]}}